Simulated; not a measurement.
{"formula": "MgPd2Cu2", "space_group": "C2/m", "property": "electric field gradients and quadrupole couplings", "method": {"name": "r²SCAN", "program": "our DFT code", "known_error": "In our tests on 74 crystals, 83 quadrupole couplings of various elements lay typically 10% from the measured ones, and within 25% four times in five, though small ones can be far off."}, "notes": ["The gradients are for atoms at rest. Vzz is the tensor's principal value of largest size. A coupling is the size of eQVzz/h, for the isotope's tabulated quadrupole moment Q (Stone, IAEA, INDC(NDS)-0833, 2021).", "The gradient at Pd is what is left of large parts that cancel. In our repeats of gradients over 0.3 × 10²¹ V/m² that passed our other checks, our DFT code's and VASP's sizes differed by over a quarter at 3 of 36 sites of Pd and 12 of 55 of Pt."], "caution": "Some of these results are doubtful; see the notes after them.", "structure": {"cell": {"a": 8.312, "b": 3.902, "c": 5.936, "beta": 133.68}, "sites": [["Mg", "2a", 0, 0, 0], ["Pd", "4i", 0.4149, 0, 0.2073], ["Cu", "4i", 0.1901, 0, 0.5974]], "relaxed_in": "r²SCAN", "starting_structure": "a calculated one from the Alexandria database"}, "values": {"sites": {"Mg": {"Vzz_1e21_V_per_m2": 0.86, "asymmetry": 0.36, "isotope": "25Mg", "quadrupole_coupling_size_MHz": 4.13, "highest_NQR_line_MHz": 1.21}, "Pd": {"Vzz_1e21_V_per_m2": -3.23, "asymmetry": 0.7, "isotope": "105Pd", "quadrupole_coupling_size_MHz": 51.6, "highest_NQR_line_MHz": 14.4}, "Cu": {"Vzz_1e21_V_per_m2": 0.83, "asymmetry": 0.94, "Vzz_axis": "along its bonds to Mg and Pd", "isotope": "63Cu", "quadrupole_coupling_size_MHz": 4.4, "highest_NQR_line_MHz": 2.5}}}, "ground_state": {"method": "r²SCAN", "program": "our DFT code", "energy_above_hull_meV_per_atom": 84, "magnetic_order": "none"}, "notes_on_the_results": {"notes": ["By Löwdin's projections, Cu's d orbitals hold 9.82 electrons, and dxy + dx²−y² − (dxz + dyz)/2 − dz² is 0.00, with z along the axis of Vzz. These counts move charge from anions to cations, so they compare only between sites with like neighbours, and to about 0.03 electron. A positive imbalance makes Vzz more positive, but uneven p orbitals, which aren't counted, often outweigh it.", "At Mg and Pd, a coarser mesh of k-points may change the gradient by up to a quarter, or by 0.04 × 10²¹ V/m² where it is small.", "Where the asymmetry is near 1, Vzz's sign and axis say little."]}, "run_times": {"this_property": ["Our DFT code, r²SCAN single point with electric field gradients, 2 runs (5 atoms): 14 s (2,808 k-points) and 31 s (6,000 k-points) on 16 vCPUs (AMD EPYC).", "Our DFT code, r²SCAN single point (5 atoms, 1,296 k-points): 37 s on 4 vCPUs (AMD EPYC).", "Together these used 14 vCPU-minutes."]}}